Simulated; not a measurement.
{"formula": "PaOSI", "space_group": "R3m", "property": "spin–orbit splittings at the band edges", "method": {"name": "r²SCAN with spin–orbit coupling", "program": "dft", "known_error": "In our tests on 11 semiconductors with no atom heavier than tellurium, r²SCAN's split-off energies were typically 5% under the measured ones (in Carrier and Wei, arXiv:cond-mat/0403409), while its gaps are usually too narrow, and its spin splittings have had only one test against measurement (Sakano et al., arXiv:1205.3005)."}, "notes": ["The bands, and so the gap, were made self-consistent with spin–orbit coupling, with no atom moved.", "Coordinates of k are in the reciprocal axes of the conventional cell.", "The remaining notes are on the crystal's structure and ground state.", "Few compounds of Pa have been made, so a missing competing phase is likelier than usual.", "The ground state's two gaps alone don't show whether spin–orbit coupling has inverted the bands.", "Where empty 5f levels set the gap, that in r²SCAN+rVV10 can be far narrower than a hybrid functional's, and we haven't tested it against measurement.", "With spin–orbit coupling a gap in r²SCAN+rVV10 is usually too narrow, unless the bands are inverted, so it needn't be nearer the real one than the gap without."], "caution": "Some of these results are doubtful; see the notes after them.", "values": {"r²SCAN_gap_without_the_coupling_eV": 0.99, "r²SCAN_gap_with_the_coupling_eV": 0.47, "valence_top_at": "Γ", "conduction_bottom_at": "near k = (0.33, 0.33, 0)", "valence_spin_splitting_meV": 0, "valence_spin_splitting_coefficient_α_eV_Å": "under 0.05", "conduction_spin_splitting_meV": 180}, "structure": {"cell": {"a": 3.861, "c": 21.716}, "sites": [["Pa", "3a", 0, 0, 0], ["O", "3a", 0, 0, 0.3241], ["S", "3a", 0, 0, 0.7416], ["I", "3a", 0, 0, 0.5538]], "relaxed_in": "r²SCAN+rVV10", "starting_structure": "a calculated one from the Alexandria database"}, "ground_state": {"method": "r²SCAN+rVV10", "program": "dft", "energy_above_hull_meV_per_atom": 13, "magnetic_order": "none"}, "notes_on_the_results": {"notes": ["In so narrow a gap the coupling may have inverted the bands, which this calculation doesn't check.", "Without the coupling, neither edge is a threefold level that lies clear of the other bands, so no split-off energy is given.", "Spins at the valence edge: the band's two branches lie within 1 meV of each other. Near Γ they have no splitting that is linear in k, or one with a coefficient under 0.05 eV Å. The fit gives about 0.043, which is too small to be resolved here.", "Spins at the conduction edge: the band's two branches lie 181 meV apart. The edge is a valley away from the k-points at which time reversal makes them meet, so it has no linear coefficient. Of such points the band comes nearest to the edge at Γ, 124 meV higher, near which its branches part by 2αk, with α of 0.62 eV Å across [0 0 1] and next to nothing along it."]}, "run_times": {"this_property": ["r²SCAN single point, 2 runs (4 atoms): 4 s (108 k-points) and 8 s (400 k-points) on 4 vCPUs (Intel Xeon).", "r²SCAN single point with band energies, 2 runs (4 atoms, 256 k-points): 8 s (bands at 29 k-points) and 11 s (bands at 155 k-points) on 4 vCPUs (Intel Xeon).", "r²SCAN+SOC single point with band energies (4 atoms, 196 k-points, with a search for the band edges over many further k-points): 5 s on 16 vCPUs (AMD EPYC).", "Together these used 3.4 vCPU-minutes."]}}